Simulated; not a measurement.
{"formula": "Tl3NpF8", "space_group": "Pm-3m", "property": "magnetic ground state among collinear orders", "method": {"name": "r²SCAN", "program": "dft", "known_error": "On compounds of Ce, Yb and the actinides in our tests, it told rightly whether a magnet has a net moment or is an antiferromagnet in 29 of 41, and gave moments to 30 of 43 that have no magnetic order."}, "notes": ["The moments are spins alone, and a site's is that within a sphere whose radius is about 0.4 of its atom's shortest bond.", "The values with spin–orbit coupling rest on a further run, with no atom moved and the spins started along c. All the others leave it out. A small change in an actinide's spin doesn't show that the coupling matters little.", "A partly filled 5f shell has several states in r²SCAN, and a calculation can end in one that is up to 0.1 eV per atom above the lowest, with another gap and another ranking of the magnetic orders.", "The moments on neptunium are the spins alone, without the orbital moment, which opposes the spin and is usually as large or larger. The real moments on neptunium, and their order, may be quite different, or they may vanish.", "r²SCAN puts the filled 5f levels of neptunium too high and the empty ones too low, so the real gap may be much wider than r²SCAN's, as it was by 1.5 to 2 eV in our tests of three dioxides."], "caution": "Some of these results are doubtful; see the notes after them.", "values": {"magnetic_order": "antiferromagnetic", "kind_of_order_is_decided_in_this_method": false, "net_moment_μB_per_formula_unit": 0.0, "site_moments_μB": {"Np": [1.84, -1.84]}, "with_spin_orbit": {"sizes_of_spin_moments_μB": {"Np": 1.72}}, "without_it_on_the_same_k_points": {"sizes_of_spin_moments_μB": {"Np": 1.84}}, "list_of_orders_from_another_structure_or_filling": [{"order": "the ground state's order (spins opposed in all of the Np–Np pairs at 6.05 Å and all at 6.12 Å)", "energy_meV_per_magnetic_atom": -0.4}, {"order": "parallel spins", "energy_meV_per_magnetic_atom": 0}, {"order": "spins opposed in all of the Np–Np pairs at 6.05 Å and none at 6.12 Å", "energy_meV_per_magnetic_atom": 0.0}, {"order": "spins opposed in none of the Np–Np pairs at 6.05 Å and all at 6.12 Å", "energy_meV_per_magnetic_atom": 0.1}]}, "structure": {"cell": {"a": 6.095}, "sites": [["Tl", "3c", 0, 0.5, 0.5], ["Np", "1a", 0, 0, 0], ["F", "8g", 0.2081, 0.2081, 0.2081]], "relaxed_in": "r²SCAN", "starting_structure": "a calculated one from the Alexandria database"}, "ground_state": {"method": "r²SCAN", "program": "dft", "energy_above_hull_meV_per_atom": 45}, "notes_on_the_results": {"notes": ["By their coarse meshes of k-points, the list's energies can be several meV off.", "The runs in the list of orders had another structure, spin state or filling of the orbitals than the ground state, so their energies don't measure the coupling of its spins.", "The lowest orders that were compared lie within 1 meV per magnetic atom of each other, so in this method the crystal would order only below about 10 K, if at all, unless other pairs of spins couple more strongly.", "The magnetic order is undecided, since the lowest states are too close to rank with confidence. One of them has a net moment of 2.0 μB per formula unit, and the values are for another. Spins are opposed in all of the Np–Np pairs at 6.09 Å and in none at 8.62 Å. The spins form alternating (111) layers, 3.5 Å apart. With its spins parallel, the net moment is 2.00 μB per formula unit, which counts the spin outside the spheres too.", "This is the lowest state found from 14 collinear starts. The list's distances and energies, per Np, are from rougher runs with fewer k-points, on one structure close to the final one. With the two compared states relaxed and with the full k-points, this state lies 0.5 meV per Np below parallel spins. In the rougher runs, an opposed order at +0.1 meV per Np has a gap in r²SCAN that is 0.22 eV wider than parallel spins'. The list leaves out further states, from +0.5 up.", "Parallel spins gain 138 meV per Np on leaving the crystal's symmetry, under which the electrons share a degenerate level's orbitals equally. That comes from filling some of those orbitals rather than others, together with the distortion, and mostly from the filling if the atoms hardly move. The comparison of the orders allows for it.", "Spin–orbit coupling, which the search of orders leaves out, splits an f shell's levels by itself, so the real crystal may gain nothing by distorting.", "A distortion to a lower symmetry strains the crystal by up to 0.8%, which is averaged out in the structure that is given."]}}